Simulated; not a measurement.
{"kind": "a ferroelectric domain wall's energy and its barrier to moving", "material": "CuI", "phase": "wurtzite (P6₃mc), whose non-polar parent has flat hexagonal layers. That phase is assumed, and needn't be the stable one, nor switch in practice", "condition": "a bulk crystal strained across its polar axis, by +3% in both directions, with c relaxed, as in a film", "wall": "180° wall on (10-10), the zigzag inversion boundary IDB*", "method": "Plane-wave PAW DFT at 0 K, with no applied field and no zero-point energy, in our DFT code, whose builds are named with the runs below. The main method is r²SCAN+rVV10, on whose forces the structures were relaxed. The periodic cell has 36 sites and two walls, and is 34 Å long. Its first two vectors are the single domain's, and its third was free, under that domain's own stress, so that the energies are enthalpies. The two domains were joined at a plane and relaxed, from 3 starts. The learned potential PET-MAD then relaxed 15 shaken or shifted copies of one wall, and DFT tried 1 of the other forms that it found. In these soft halides the lower structures that such a search finds are mostly no single flat wall, as further rows reverse or cations leave their columns, though some are another form of one. So the wall was kept as the plain join relaxed, in every method. The step is a climbing elastic band of 9 images, on which one wall moves by 3.76 Å to its next like place, everywhere at once. PET-MAD relaxed 4 starting paths, and DFT 2 of them, with steps that the potential proposed. All that was done again in r²SCAN and PBEsol, each from its own relaxed crystal. The values in LDA and HSE06 are single points on the main method's structures, stretched to each one's own lattice, which tend to agree better than separate relaxations would. Our DFT code's energies are on a 3×4×1 k-mesh through Γ, where the relaxations had it shifted, at a cutoff of 450 eV (360 in HSE06). Its search for lower electronic states was on for each of those points, which were closed shells, without spin. A real wall moves far more easily, by small nuclei and with the help of heat.", "numerical_checks": "In a few early wurtzites and PbTiO₃, VASP's wall energies and barriers on the same structures lay within 3% of these. In 19 walls a search three times as wide changed no energy by over 0.1%, and lowered no barrier by over 3.4 mJ/m² (7%). In short cells of 17 wurtzites and PbTiO₃ the RPA's wall energies lay 3 to 14% over r²SCAN's, and its barriers within 9%. In AgI, CuI and CuBr its energies were 25 to 290% higher, and its barriers up to 41%. In nine fluorites its energies lay within 3%, but for the Pbca wall's, which were about 10 mJ/m² (35 to 71%) lower, and its barriers were up to 54% higher. In longer cells GaN's values moved by under 1%, and the energy and barrier of PbTiO₃'s 90° wall by 1.5 and 11%.", "series": ["The 180° wall on (10-10), the zigzag inversion boundary IDB*, in bulk CuI that is strained across its polar axis, changing the biaxial strain"], "lab_check": "No measured barrier or binding energy was found, nor any directly measured wall energy, so those are unchecked. The main method met five of six marks on walls' structure and gap, which were set beforehand. At GaN's (10-10) wall one domain's Ga layers lie 7.5 pm along c from the other's N layers, against a measured 8 ± 1 (7% less), and the wall expands by 4.7 pm, against 0 ± 4, which is the miss (1.7% of the planes' spacing; Labat et al., doi:10.1021/acsnano.5b03857). That plane is lower than (11-20), as is seen. The gap there is unchanged within 0.4%, where luminescence suggests a fall of 0.55% (arXiv:1607.04036). That met its mark only barely, so small changes of a gap shouldn't be trusted. In GaN with 31% Sc, the steps between facing columns are 2% larger for the metals, and 15% smaller for N, than those imaged in a film that its authors modelled at that share (arXiv:2312.08645).", "doubts": ["Some of these results are doubtful; see the notes after them."], "wall_energy_mJ_per_m2": {"r²SCAN+rVV10": 39.4, "r²SCAN": 47.7, "PBEsol": 43.6, "LDA": 51.7, "HSE06": 72.3}, "lower_structures_that_aren't_counted": "The search, or a dip in a band, lowered the cell by 6 mJ/m² in r²SCAN+rVV10 and 7 mJ/m² in PBEsol, so the plain join is only metastable there.", "barrier_to_one_step_mJ_per_m2": {"r²SCAN+rVV10": 97.4, "r²SCAN": 74.4, "PBEsol": 106.6, "LDA": 131.6, "HSE06": 81.2}, "agreement": "The methods agree on the sign of the wall's energy, and span 46% of the largest value. The methods agree on the sign of the barrier, and span 43% of the largest value.", "frame": "The wall lies in the xy plane, with the domain A above it and B below, and a step moves it upwards, so that B grows. From the non-polar parent, A's cations are shifted against its anions towards +x, and B's towards −x, and at a 90° wall both towards +z as well. A row is a line of atoms along x.", "in_r²SCAN+rVV10": {"single_domain": {"lattice_Å": {"a": 4.337, "c": 6.812}, "tensile_stress_GPa": {"a": 2.3, "c": 0.0}, "change_of_polarisation_as_the_wall_passes_by_Berry_phases_µC_per_cm2": 49.4}, "expansion_across_the_wall_pm": -8, "offset_of_A's_cation_lattice_from_B's_along_x_and_y_pm": [188, 0], "rows_across_the_wall": {"columns": "element, height above the wall (Å), shift along x (Å) from the middle of its three anions in the basal plane and the two along c", "rows": ["Cu -6.3 -0.802", "Cu -5.0 -0.797", "Cu -2.5 -0.800", "Cu -1.3 -0.881", "Cu 1.2 0.880", "Cu 2.5 0.801", "Cu 5.0 0.796", "Cu 6.3 0.803", "Cu 8.8 0.798"]}, "bonds_and_charges": {"about": "An ion's neighbours are the counter-ions within 1.27 times the mean of its three shortest bonds.", "in_a_domain": {"Cu": {"ions_by_number_of_neighbours": {"4": 2}, "shortest_mean_longest_bond_Å": [2.607, 2.623, 2.631], "least_and_most_Bader_charge": [0.38, 0.38]}, "I": {"least_and_most_Bader_charge": [-0.38, -0.38]}}, "within_2.9_Å_of_the_wall": {"Cu": {"ions_by_number_of_neighbours": {"4": 4}, "shortest_mean_longest_bond_Å": [2.591, 2.628, 2.668], "least_and_most_Bader_charge": [0.37, 0.38]}, "I": {"least_and_most_Bader_charge": [-0.39, -0.37]}}, "the_same_at_the_top_of_the_step": {"Cu": {"ions_by_number_of_neighbours": {"3": 1, "4": 2}, "shortest_mean_longest_bond_Å": [2.539, 2.622, 2.678], "least_and_most_Bader_charge": [0.37, 0.4]}, "I": {"least_and_most_Bader_charge": [-0.43, -0.34]}}}, "step": {"wall's_area_in_the_cell_Å2": 29.5, "images'_energies_meV": [0, 6, 48, 133, 178, 34, 178, 133, 48, 6, 0], "share_of_the_step's_dipole_by_formal_charges": [0.0, 0.0, 0.05, 0.16, 0.29, 0.5, 0.71, 0.84, 0.95, 1.0, 1.0], "furthest_move": "Cu, by 1.79 Å", "order": "The cell's 2 moving rows go one after another."}}, "in_r²SCAN": {"lattice_Å": {"a": 4.371, "c": 6.862}, "tensile_stress_GPa": {"a": 2.2, "c": 0.0}, "change_of_polarisation_as_the_wall_passes_by_Berry_phases_µC_per_cm2": 48.7}, "in_PBEsol": {"lattice_Å": {"a": 4.313, "c": 6.754}, "tensile_stress_GPa": {"a": 2.4, "c": 0.0}, "change_of_polarisation_as_the_wall_passes_by_Berry_phases_µC_per_cm2": 50.2}, "band_edges": {"about": "On the k-mesh, with the potentials lined up in the middles of the domains.", "r²SCAN+rVV10": {"gap_of_a_single_domain_eV": 1.652, "gap_of_the_cell_with_walls_eV": 1.621, "shifts_of_its_valence_and_conduction_edges_eV": [-0.02, -0.05]}, "HSE06": {"gap_of_a_single_domain_eV": 2.599, "gap_of_the_cell_with_walls_eV": 2.546, "shifts_of_its_valence_and_conduction_edges_eV": [-0.01, -0.06]}}, "structure_in_r²SCAN+rVV10": {"about": "The atoms within 5.5 Å of the plane where the domains were joined, in Å.", "cell": [[6.812, 0.0, 0.0], [0.0, 4.337, 0.0], [0.0, 2.17, 33.649]], "atoms": ["Cu 2.410 0.000 -4.931", "I -0.197 0.000 -5.010", "Cu -1.000 0.000 -2.518", "I 3.207 0.000 -2.428", "Cu 2.381 2.169 -1.112", "I -0.204 2.169 -1.293", "Cu 0.902 2.169 1.111", "I 3.487 2.169 1.291", "Cu 4.284 4.338 2.514", "I 0.076 4.338 2.429", "Cu 0.872 4.338 4.935", "I 3.480 4.338 5.005"]}, "notes_on_the_results": {"doubts": ["The functionals' separate relaxations may have ended in unlike forms of the wall, so part of their spread may come from the search.", "The values are those of the plain join, though the search found a lower structure in at least one functional.", "A barrier is its band's top over that join, and the images can step over a well. "]}, "run_times": ["r²SCAN+rVV10 relaxation of the unit cell in our DFT code, with starts or steps proposed by the learned potential PET-MAD, and its Berry phases, 2 runs (4 atoms): 41 to 59 s each on 8 vCPUs (AMD EPYC).", "r²SCAN+rVV10 relaxations and elastic bands of a clean wall in our DFT code, with starts or steps proposed by the learned potential PET-MAD, 2 runs (36 atoms): 909 to 2,480 s each on 16 vCPUs (AMD EPYC, Intel Xeon).", "r²SCAN+rVV10 single points in our DFT code, with a search for lower electronic states (36 atoms): 165 s on 16 vCPUs (AMD EPYC).", "LDA relaxation of the unit cell in our DFT code, with starts or steps proposed by the learned potential PET-MAD, and its Berry phases, 2 runs (4 atoms): 45 to 162 s each on 8 vCPUs (AMD EPYC, Intel Xeon).", "LDA single points in our DFT code, with a search for lower electronic states (36 atoms): 22 s on 16 vCPUs (AMD EPYC).", "HSE06 relaxation of the unit cell in our DFT code, with starts or steps proposed by the learned potential PET-MAD, 2 runs (4 atoms): 43 to 104 s each on 8 vCPUs (AMD EPYC, Intel Xeon).", "HSE06 single points in our DFT code, with a search for lower electronic states (36 atoms): 30 s on one H100.", "r²SCAN relaxation of the unit cell in our DFT code, with starts or steps proposed by the learned potential PET-MAD, and its Berry phases, 2 runs (4 atoms): 56 to 225 s each on 8 vCPUs (AMD EPYC, Intel Xeon).", "r²SCAN relaxations and elastic bands of a clean wall in our DFT code, with starts or steps proposed by the learned potential PET-MAD (36 atoms): 1,702 s on 16 vCPUs (Intel Xeon).", "r²SCAN single points in our DFT code, with a search for lower electronic states (36 atoms): 472 s on 16 vCPUs (Intel Xeon).", "PBEsol relaxation of the unit cell in our DFT code, with starts or steps proposed by the learned potential PET-MAD, and its Berry phases, 2 runs (4 atoms): 56 to 235 s each on 8 vCPUs (AMD EPYC, Intel Xeon).", "PBEsol relaxations and elastic bands of a clean wall in our DFT code, with starts or steps proposed by the learned potential PET-MAD, 2 runs (36 atoms): 747 to 1,470 s each on 16 vCPUs (AMD EPYC, Intel Xeon).", "PBEsol single points in our DFT code, with a search for lower electronic states (36 atoms): 42 s on 16 vCPUs (Intel Xeon 6975P-C)."]}